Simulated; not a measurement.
{"formula": "Ga3Sn", "space_group": "I4/mmm", "property": "optical response and colour of a metal", "method": {"name": "r²SCAN", "program": "dft", "known_error": "In our tests on 21 metals, its reflectance near 633 nm missed the measured one by 4 percentage points in the median, but by 19 to 28 in copper, TiN and AuAl₂, and in an earlier test by 38 in VN."}, "notes": ["The spectrum is that of independent particles, without local fields or spin–orbit coupling. The free electrons' damping isn't calculated, but taken as 0.1 eV. The transitions between bands are smeared by 0.1 eV, and their lifetimes, which would smooth peaks and dips, are left out.", "A reflectance is a flat surface's at normal incidence, and the colour is that of its mirror reflection in daylight. They and ε are means over polarisations. The film is free-standing and has that mean ε, and the sunlight is AM1.5G. The sphere is far smaller than the wavelength, and a value for a range is a mean over photon energy.", "The lowest plasmon is taken as the first energy at which ε₁ rises through zero with an ε₂ under 2, or under 5 if that zero is sharp. The strongest peak of energy loss can lie far higher. Over 8 eV ε₁ often grazes zero, so the plasmon can be many eV wide, and another zero could have counted. Its energy hasn't been tested against measurement.", "The remaining notes are on the crystal's structure and ground state.", "r²SCAN puts grey tin, the reference for Sn, about 0.1 eV per atom too far below white tin, the metal (against the real difference in Mehl et al., arXiv:2010.07168). So a metal's formation energy can be about 0.1 eV too high for each Sn atom, as our fit to measured intermetallics also finds, with a wide scatter. That changes its energy above the hull only where elemental Sn is a competing phase."], "values": {"unscreened_plasma_energy_of_free_electrons_eV": 11.2, "polarisation_of_plasmon_and_onset": "none, as they are those of the mean ε", "lowest_plasmon_eV": 13.49, "interband_onset_eV": null, "reflectance_percent": {"450 nm": 89, "550 nm": 89, "633 nm": 87, "650 nm": 86}, "permittivity_at_633_nm": {"ε1": -52, "ε2": 33}, "interband_ε2": {"0.5 eV": 74, "0.75 eV": 34, "1 eV": 39, "1.25 eV": 49, "1.5 eV": 48, "2 eV": 29, "3 eV": 6.8, "5 eV": 1.3}, "plasmonic_quality_−ε1/ε2_at_633_nm": 1.6, "colour_CIELAB": {"L*": 95, "a*": -1, "b*": 0, "C*": 1}, "sunlight_absorbed_by_an_opaque_piece_percent": 11, "daylight_through_a_10_nm_film_percent": 8, "width_of_hyperbolic_range_eV": 0.0, "absorption_of_a_small_sphere_in_water_um2_per_um3": {"400 to 700 nm": 3.1, "700 to 1350 nm": 1.1}, "mean_interband_ε2_from_800_to_2500_nm": 45}, "structure": {"cell": {"a": 4.108, "c": 9.794}, "sites": [["Ga", "2a", 0, 0, 0], ["Ga", "4d", 0, 0.5, 0.25], ["Sn", "2b", 0, 0, 0.5]], "relaxed_in": "r²SCAN", "starting_structure": "a calculated one from the Alexandria database"}, "ground_state": {"method": "r²SCAN", "program": "dft", "energy_above_hull_meV_per_atom": 197, "magnetic_order": "none"}, "notes_on_the_results": {"notes": ["The free electrons' plasma energy is 11.20 eV (11.1 across c and 11.3 along c). With the transitions between bands, the lowest plasmon lies at 13.49 eV, where the mean ε₁ rises through zero and ε₂, with the free electrons' part, is 0.08.", "Up to 8 eV, the mean ε₂ of the transitions between bands has a local peak of 56 at 1.4 eV. It is already over 1 at 0.3 eV, the lowest energy that is looked at, so no onset is given. A clear window, in which it stays under 1 just above the plasmon, is looked for only where the plasmon lies under 5 eV.", "The absorption of a small sphere of it in water has no strong, clear peak between 0.5 and 5 eV, but rises to 30 μm² per μm³ by 5 eV. The sphere's plasmon needs ε₁ near −3.5 and a small ε₂."]}, "run_times": {"this_property": ["r²SCAN single point with independent-particle optics (4 atoms, 864 k-points, 54 bands, k·p interpolation between the k-points): 53 s on 4 vCPUs (Intel Xeon)."]}}